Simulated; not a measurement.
{"formula": "AgZn2InTe4", "space_group": "I-42m", "property": "piezoelectric response", "method": {"name": "r²SCAN+rVV10, from the Berry phases and stresses of strained cells, the Born charges and the vibrations at Γ, at 0 K, with the response to a field in r²SCAN", "program": "dft", "known_error": "In our tests of r²SCAN on three crystals like wurtzite, d₃₃ was 2 to 20% from the measured one, and a soft crystal's coefficients, or those whose electrons' and atoms' parts largely cancel, can be much further off."}, "notes": ["The coefficients are the independent ones of one domain, in Voigt's notation, with x along a and y in the plane of a and b. e is for a held strain, and d for a free crystal.", "The values leave out spin–orbit coupling.", "The remaining notes are on the crystal's structure and ground state.", "r²SCAN+rVV10 puts Cu's and Ag's filled d levels too high, so such a compound's gap is typically 0.6 to 1.1 eV too narrow, and can close.", "With spin–orbit coupling a gap in r²SCAN+rVV10 is usually too narrow, so it needn't be nearer the real one than the gap without."], "caution": "Some of these results are doubtful; see the notes after them.", "values": {"largest_longitudinal_e_C_per_m2": 0.0, "largest_longitudinal_d_pC_per_N": 0.1, "largest_shear_d_pC_per_N": 0.2, "size_of_hydrostatic_d_pC_per_N": 0.0, "largest_longitudinal_g_mV_m_per_N": 0.9, "largest_thickness_coupling_k2_percent": 0.0, "largest_shear_thickness_coupling_k2_percent": 0.0, "largest_clamped_film_e31f_C_per_m2": 0.01, "largest_harvesting_figure_GPa": 0.0, "e_C_per_m2": {"e14": 0.01, "e36": 0.0}, "d_pC_per_N": {"d14": 0.2, "d36": 0.1}, "elastic_constants_GPa": {"C11": 63.5, "C12": 40.4, "C13": 41.2, "C33": 64.7, "C44": 25.0, "C66": 25.3}}, "structure": {"cell": {"a": 6.259, "c": 12.528}, "sites": [["Ag", "2a", 0, 0, 0], ["Zn", "4d", 0, 0.5, 0.25], ["In", "2b", 0, 0, 0.5], ["Te", "8i", 0.2472, 0.2472, 0.1335]], "relaxed_in": "r²SCAN+rVV10", "starting_structure": "a calculated one from the Materials Project"}, "ground_state": {"method": "r²SCAN+rVV10", "program": "dft", "energy_above_hull_meV_per_atom": 10, "magnetic_order": "none"}, "notes_on_the_results": {"notes": ["The longitudinal e is largest in size along (x, y, z) = (0.58, 0.58, 0.58), at 0.00 C/m². Of that, −0.70 comes from the electrons with the atoms held, and +0.70 from the atoms' shifts.", "A plate's most nearly longitudinal thickness vibration has a coupling k² of under 0.1%, however the plate is cut. A shear thickness vibration's k² is under 0.1% in any cut.", "In a film that its substrate holds in the plane, the transverse coefficient e₃₁,f, which is the charge on its faces for a stretch in the plane, is up to 0.01 C/m² in size, with the film's normal along a. The harvesting figure e₃₁,f²/ε is under 0.1 GPa.", "In size, the largest longitudinal d is 0.1 pC/N, along (x, y, z) = (0.58, 0.58, 0.58). The largest voltage coefficient g of a plate with electrodes on its faces, which is d over the free crystal's permittivity, both along its normal, is 0.9 mV m/N, along (x, y, z) = (0.58, 0.58, 0.57). The largest shear coefficient of any cut is 0.2 pC/N in size, with the field along a, and the shear in the plane normal to the field. The crystal isn't polar, so an equal pressure on all sides gives no polarisation.", "No total e here reaches 0.1 C/m², and two programs' values can differ by 0.02 C/m², so e and the figures that follow from it are rough."]}, "run_times": {"this_property": ["r²SCAN+rVV10 finite-difference Γ-point phonons with their ground state (8 atoms, 5×5×5 k-mesh): 3.5 min on 16 vCPUs (AMD EPYC).", "r²SCAN DFPT permittivity and Born charges with their ground state (8 atoms, 5×5×5 k-mesh, 8×8×8 k-mesh for the field's response in a reduced basis): 5.1 min on 16 vCPUs (Intel Xeon).", "r²SCAN+rVV10 single point with Berry-phase polarisation, 3 runs (8 atoms, 6×6×6 k-mesh): 80 s to 1.7 min each on 4 vCPUs (Intel Xeon), summing to 4.7 min.", "r²SCAN+rVV10 single point with Berry-phase polarisation, 2 runs (8 atoms, 6×6×6 k-mesh): 45 to 69 s each on 16 vCPUs.", "Together these used 3.1 vCPU-hours."]}}